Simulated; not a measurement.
{"formula": "RbTi2(PO4)3", "space_group": "R-3c", "property": "a first look at the mean thermal expansion and, from orthorhombic up, each axis's", "method": {"name": "quasi-harmonic phonons in a learned potential, starting from the crystal as relaxed in r²SCAN", "program": "the learned potential PET-OMat", "settings": {"potential": "PET-OMat"}, "run_in": "PET-OMat", "by_quantity": ["bulk modulus: PET-OMat, Reuss's bound at 300 K, on a structure that the potential relaxed and DFT didn't", "Grüneisen parameter: PET-OMat, quasi-harmonic to first order, on a structure that the potential relaxed and DFT didn't, at 300 K", "heat capacity: PET-OMat, quasi-harmonic to first order, at constant pressure, on a structure that the potential relaxed and DFT didn't, at 300 K", "linear thermal expansion: PET-OMat, quasi-harmonic to first order, on a structure that the potential relaxed and DFT didn't, at 300 K; a mean over directions", "mean linear thermal expansion: PET-OMat, quasi-harmonic to first order, on a structure that the potential relaxed and DFT didn't; a mean over directions"], "in_general": "The potential, not DFT, relaxes the crystal, whose phonons are calculated with it pulled and pushed. Grüneisen's relation gives the expansion, at the volume of 0 K. A potential's phonons can change erratically with strain. Which axis expands most is often wrong. The potential gives the forces and stresses. Our own scripts relax the crystal and take its compliance and force constants by finite differences, phonopy interpolates those, and the scripts sum over the modes.", "caveats": ["The phonons are on a dense mesh, with the crystal pulled and pushed a little. The axes are those of its cell in R-3c, with a = 8.44 and c = 23.80 Å. The values along them are very unsure: the length of our pulls alone can part two equivalent directions by 10 × 10⁻⁶/K, as it did when hcp Zr was treated as orthorhombic. It leaves out electrons, spins, defects, melting and other changes of phase, and any anharmonicity beyond the modes' shift with strain.", "This first-order formula was chosen here over the full quasi-harmonic one because it matched measured expansions better, and this crystal may have been among those compared."]}, "values": {"mean_linear_thermal_expansion_at_300_K_by_a_learned_potential_in_10⁻⁶/K": -0.6, "mean_linear_thermal_expansion_from_300_to_1000_K_by_a_learned_potential_in_10⁻⁶/K": 0.8, "mean_Grüneisen_parameter_at_300_K_by_a_learned_potential": -0.09, "thermal_pressure_coefficient_at_300_K_by_a_learned_potential_in_MPa/K": -0.19, "Reuss_bulk_modulus_at_300_K_by_a_learned_potential_in_GPa": "112.1 (and 113.4 at 0 K without vibrations)", "heat_capacity_at_constant_pressure_at_300_K_by_a_learned_potential_in_J/(K·mol_of_atoms)": 16.9, "thermal_expansion_along_a_at_300_K_by_a_learned_potential_in_10⁻⁶/K": 1.2, "thermal_expansion_along_b_at_300_K_by_a_learned_potential_in_10⁻⁶/K": 1.2, "thermal_expansion_along_c_at_300_K_by_a_learned_potential_in_10⁻⁶/K": -4.2}, "structure": {"cell": {"a": 8.335, "c": 23.659}, "sites": [["Rb", "6b", 0, 0, 0], ["Ti", "12c", 0, 0, 0.1511], ["P", "18e", 0.2794, 0, 0.25], ["O", "36f", 0.0314, 0.2011, 0.898], ["O", "36f", 0.0657, 0.2121, 0.1995]], "relaxed_in": "r²SCAN", "starting_structure": "a measured one from the Crystallography Open Database"}, "notes_on_the_results": {"notes": ["Thermal expansion, quasi-harmonic to first order, in the learned potential PET-OMat, which learned PBE. The potential itself relaxed the crystal, to 13.59 Å³ per atom, and every value here is for that structure, which DFT didn't relax. The phonons are on a dense mesh, with the crystal pulled and pushed a little. The axes are those of its cell in R-3c, with a = 8.44 and c = 23.80 Å. The values along them are very unsure: the length of our pulls alone can part two equivalent directions by 10 × 10⁻⁶/K, as it did when hcp Zr was treated as orthorhombic. It leaves out electrons, spins, defects, melting and other changes of phase, and any anharmonicity beyond the modes' shift with strain.", "At 300 K the mean linear coefficient is −0.6 × 10⁻⁶/K: 1.2 across c and −4.2 along c. The mean coefficient is −2.4 at 100 K, −1.5 at 200 K, 0.1 at 400 K, 0.5 at 500 K, 1.0 at 700 K, 1.4 at 1000 K and 1.5 at 1300 K, and averages 0.8 from 300 to 1000 K. The modes and the stiffness are kept as at 0 K, so a real crystal's coefficient usually rises further when hot.", "At 300 K the coefficient is the mean Grüneisen parameter, −0.09, times the heat capacity, 2.06 J/(K cm³), over three times the bulk modulus, 111.5 GPa by Reuss's bound, all at the volume that zero-point motion gives at 0 K. The first two multiply to the thermal pressure coefficient, by which the pressure rises at fixed volume: −0.19 MPa/K.", "The lowest third of the modes, at 152 cm⁻¹ on average and with 60% of their kinetic energy on O, have a Grüneisen parameter of −1.15, and add −3.3 × 10⁻⁶/K to the mean coefficient. For the middle third (373 cm⁻¹, 73% on O) those are 0.83 and 1.9, and for the highest (847 cm⁻¹, 68% on O) 0.83 and 0.8.", "Modes with a negative Grüneisen parameter, which stiffen as the crystal swells, take 3.7 × 10⁻⁶/K from the mean coefficient, which is more than the rest adds. They lie at 101 cm⁻¹ on average, with 58% of their kinetic energy on O.", "If the cell were held, the thermal pressure would grow by −0.11 across c and −0.64 along c, in MPa/K. The compliances that turn that into strain, at the volume of 0 K, are S₁₁ + S₁₂ = 7.00, S₁₃ = −3.17 and S₃₃ = 7.64 per TPa.", "Zero-point motion changes the static crystal's volume by +0.62%, and warming to 300 K by a further −0.13%. That takes the bulk modulus from the static crystal's 113.4 GPa to 112.1. The heat capacity at 300 K is 16.9 J/(K·mol of atoms) at constant volume, and 16.9 at constant pressure."]}, "run_times": {"this_calculation": ["The learned potential PET-OMat, relaxation (36 atoms): 14 s on 4 vCPUs (AMD EPYC).", "The learned potential PET-OMat, relaxation, and quasi-harmonic phonons in supercells (36-atom unit cell): 2.6 min on 16 vCPUs (Intel Xeon).", "Together these used 42 vCPU-minutes."]}}